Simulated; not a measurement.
{"formula": "Ba2SrPd2", "space_group": "P4/mbm", "property": "electric field gradients and quadrupole couplings", "method": {"name": "r²SCAN", "program": "our DFT code", "known_error": "In our tests on 74 crystals, 83 quadrupole couplings of various elements lay typically 10% from the measured ones, and within 25% four times in five, though small ones can be far off."}, "notes": ["The gradients are for atoms at rest. Vzz is the tensor's principal value of largest size. A coupling is the size of eQVzz/h, for the isotope's tabulated quadrupole moment Q (Stone, IAEA, INDC(NDS)-0833, 2021).", "The gradient at Pd is what is left of large parts that cancel. In our repeats of gradients over 0.3 × 10²¹ V/m² that passed our other checks, our DFT code's and VASP's sizes differed by over a quarter at 3 of 36 sites of Pd and 12 of 55 of Pt."], "caution": "Some of these results are doubtful; see the notes after them.", "values": {"sites": {"Ba": {"Vzz_1e21_V_per_m2": 7.53, "asymmetry": 0.77, "Vzz_axis": "at right angles to c", "isotope": "137Ba", "quadrupole_coupling_size_MHz": 43.0, "highest_NQR_line_MHz": 23.5}, "Sr": {"Vzz_1e21_V_per_m2": 3.22, "asymmetry": 0.0, "isotope": "87Sr", "quadrupole_coupling_size_MHz": 23.7, "highest_NQR_line_MHz": 3.96}, "Pd": {"Vzz_1e21_V_per_m2": -7.06, "asymmetry": 0.05, "isotope": "105Pd", "quadrupole_coupling_size_MHz": 113, "highest_NQR_line_MHz": 33.8}}}, "structure": {"cell": {"a": 8.427, "c": 4.679}, "sites": [["Ba", "4g", 0.1611, 0.6611, 0], ["Sr", "2b", 0, 0, 0.5], ["Pd", "4h", 0.3772, 0.8772, 0.5]], "relaxed_in": "r²SCAN", "starting_structure": "a calculated one from the Open Quantum Materials Database"}, "ground_state": {"method": "r²SCAN", "program": "our DFT code", "energy_above_hull_meV_per_atom": 43, "magnetic_order": "none"}, "notes_on_the_results": {"notes": ["At Sr and Pd, a coarser mesh of k-points may change the gradient by up to a quarter, or by 0.04 × 10²¹ V/m² where it is small."]}, "run_times": {"this_property": ["Our DFT code, r²SCAN single point with electric field gradients, 2 runs (10 atoms): 10 s (576 k-points) and 18 s (1,176 k-points) on 16 vCPUs (AMD EPYC)."]}}